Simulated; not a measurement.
{"formula": "CdZnTe2", "space_group": "P3m1", "property": "point defect", "of": {"defect": "Te vacancy", "site": ["Te", "1b", "1/3", "2/3", 0.8508]}, "method": {"name": "DD-RSH-CAM supercell at one k-point, with the atoms held where r²SCAN+rVV10 left them after a search in PBEsol, and corrected for its size", "program": "VASP 6.6.1, with our DFT code for the band gap and the permittivities, and pydefect 0.10.1 for the correction", "known_error": "Seven anion vacancies' levels were 0.2 eV from measured ones on average."}, "notes": ["Charges from +2 to −4 were calculated, in a supercell of 48 atoms whose images lie 11.5 Å apart. There, at one mean-value k-point, away from Γ, VASP relaxed 22 defect structures with PBEsol, and then, with r²SCAN+rVV10, the best at each charge that the defect held. A relaxation stops, often at its first step in the second functional, once it is predicted to gain under 4 meV more in the first or 8 meV in the second, and that gain is counted. One that runs out of steps may have up to 50 meV left. The size correction (after Kumagai and Oba) uses a static permittivity of 10.1 to 10.5 by axis. Of two sites it is on the one that is lowest at a charge of +2, by 0.17 eV in PBEsol. Its other charges were started only there, and on another site its levels may differ.", "VASP then ran DD-RSH-CAM on four of the defect's structures and on the perfect cell, with the atoms held. Those are the states that were stable in r²SCAN or might become so, and the hybrid hasn't tested any other charge. The valence-band top is the perfect cell's highest level, moved by r²SCAN's step from its k-point to the true top, and the gap of 2.1 eV is DD-RSH-CAM's by our DFT code. These values leave out spin–orbit coupling, which narrows the ground state's gap by 0.27 eV. DD-RSH-CAM's share of exact exchange falls from 100% at short range to 13% at long range, which is the inverse of the crystal's electronic permittivity, and is half way between at 0.4 Å.", "Only the nearest neighbours are listed, so longer bonds may be left out.", "The remaining notes are on the crystal's structure and ground state.", "The gap in r²SCAN+rVV10 is typically 20 to 30% too narrow, by our tests.", "With spin–orbit coupling a gap in r²SCAN+rVV10 is usually too narrow, so it needn't be nearer the real one than the gap without."], "caution": "Some of these results are doubtful; see the notes after them.", "values": {"host_band_gap_eV": 2.14, "stable_charges": null, "transition_levels": [{"charges": "+2/0", "above_valence_band_eV": null, "below_conduction_band_eV": null}, {"charges": "0/-2", "above_valence_band_eV": null, "below_conduction_band_eV": null}]}, "structure": {"cell": {"a": 4.434, "c": 7.355}, "sites": [["Cd", "1a", 0, 0, 0], ["Zn", "1b", "1/3", "2/3", 0.4924], ["Te", "1a", 0, 0, 0.3819], ["Te", "1b", "1/3", "2/3", 0.8508]], "relaxed_in": "r²SCAN+rVV10", "starting_structure": "a calculated one from the Alexandria database"}, "ground_state": {"method": "r²SCAN+rVV10", "program": "our DFT code", "energy_above_hull_meV_per_atom": 25, "magnetic_order": "none"}, "notes_on_the_results": {"notes": ["As the Fermi level rises through the gap, the defect's charge seems to go from +2 to 0, then −2. (+2/0) isn't settled: at a charge of +1, not every starting structure settled in the search for a distortion that traps its electron. Whatever that state's energy, the charges +2 and 0 cross 0.47 eV above the valence-band top and 1.66 eV below the conduction-band bottom. The charge of 0 may not be stable at all, since the state at a charge of +1 may lie lower. (0/−2) isn't settled, and came out 1.99 eV above the valence-band top and 0.15 eV below the conduction-band bottom. It takes more than one electron at once (negative U), and there the charge −1 lies 0.19 eV higher.", "Counting from the valence-band top, the study from r²SCAN+rVV10's energies, in HSE06's gap of 1.7 eV, has (+2/0) unsettled at 0.21 eV; (0/−2) at 1.57 eV. That puts (0/−2) 0.12 eV below HSE06's conduction-band bottom.", "At a charge of +2, its nearest Zn (at first 2.64 Å away) moves about 0.65 Å outwards, and its 3 nearest Cd (at first 2.79 Å away) move about 0.5 Å outwards. At a charge of 0, its nearest Zn (at first 2.64 Å away) moves about 0.7 Å outwards, and its 3 nearest Cd (at first 2.79 Å away) move about 0.75 Å inwards. At a charge of −2, one Cd atom nearby moves 1.9 Å towards the site, and then has 1 Zn at 2.58 Å, 2 Cd at 3.02 to 3.13 Å and 2 Te at 3.06 Å.", "That near the conduction-band bottom, and at so high a charge, (0/−2) may not lie in the gap at all, given the error of the correction for the cell's size. Not every starting structure settled in the search for a distortion that traps an electron at a charge of +2, so a lower state at a charge of +1 may have been missed.", "The remaining notes are on the crystal's structure and ground state.", "Another structure of this formula, one from the Materials Project in space group I-42d, lies 22 meV per atom below the crystal."]}, "run_times": {"this_property": ["Our DFT code, r²SCAN DFPT permittivity and Born charges with their ground state (4 atoms, 240 k-points, 756-point k-mesh for the density and further k-points of its own for the field's response): 84 s on 4 vCPUs (AMD EPYC).", "Our DFT code, RPA@r²SCAN dielectric matrix at one q-point with its ground state (4 atoms, 9 k-points, 1,124 empty bands, 150 eV screening cutoff): 25 s on 16 vCPUs (AMD EPYC).", "Our DFT code, DD-RSH-CAM single point (4 atoms, 144 k-points): 32 s on 16 vCPUs (AMD EPYC).", "Our DFT code, r²SCAN single point, 2 runs (4 atoms): 3 s (75 k-points) and 6 s (375 k-points) on 4 vCPUs (AMD EPYC).", "Our DFT code, r²SCAN single point with band energies, 2 runs (4 atoms, 75 k-points): 4 s (bands at 7 k-points) and 7 s (bands at 68 k-points) on 4 vCPUs (AMD EPYC).", "Our DFT code, HSE06 single point (4 atoms, 144 k-points): 20 s on 16 vCPUs (AMD EPYC).", "Our DFT code, r²SCAN single point with band energies (4 atoms, 196 k-points, bands at 4 k-points): 6 s on 4 vCPUs (AMD EPYC).", "Our DFT code, r²SCAN DFPT Γ-point phonons, permittivity and Born charges with their ground state (4 atoms, 240 k-points, 756-point k-mesh for the density and further k-points of its own for the field's response): 38 s on 16 vCPUs (AMD EPYC).", "pydefect, finite-size charge corrections, 26 runs: 2 to 4 s each on 4 vCPUs (AMD EPYC), summing to 67 s.", "Its runs, timed or not, include those on the perfect crystal, and the semilocal search for the defect's structures."]}}